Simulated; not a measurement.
{"series": "A molecule breaks one of a surface atom's bonds (the proton's relay: H₂O; the surface: Si₀.₅Ge₀.₅(100), with OH on each dimer's Si and H on its Ge, on alternate sides of the row; the site: 2; the bond: to *Si (a back bond); the atom's end groups: (OH); the atom's bonds to the solid: 3)", "what_changes": "the etchant", "about": "These values are gathered from the members' own records, and the series may have further members that aren't given here. A pair of members is compared in the methods that have both. The methods disagree on it if two put it in opposite orders, each by more than any stated margin, and it's otherwise too close to tell if one is within that margin. Signs are counted likewise. A percentage is null where the mean size is within the margin. Agreement between methods doesn't show that they're right.", "quantities": [{"quantity": "the barrier from the lowest earlier minimum on the surface to the saddle, in eV"}, {"quantity": "the largest rise on the whole way from the reactants to the products, any desorption included, in eV"}, {"quantity": "the saddle's energy from the gas, in eV"}, {"quantity": "the adsorption energy, in eV", "methods_and_checks": ["Plane-wave PAW DFT on slabs in VASP 6.6.1, with no zero-point terms. A learned potential proposed the structures, r²SCAN+rVV10 converged them, and any other method is a single point on those. Where 17 saddles from the same search were set against experiments, mostly for small molecules on silicon and metals, r²SCAN+rVV10's energy from the gas was off by 0.38 eV on average (70% of their mean size), and too low in 16. Against seven measured activation energies of eliminations from silanes, halodisilanes and germanes in the gas, r²SCAN+rVV10 with zero-point terms was off by 0.18 eV on average (8%), and missed our mark on the changes between like reactions (0.28 eV off, or about 100% of their mean size). On those molecules ωB97M-V (7%) and CCSD(T) (5%) met our marks. The highest step of one atom's removal didn't predict the measured activation energies of eight whole etches of Si and SiO₂, and missed our mark. Three of those, all by halogens or their atoms, had a stage for which no path to a stable product was found, and the other five were off by 0.8 eV on average (about 80%). These checks, and any counts of repeated searches, are from calculations in our DFT code, another code. The quickest 26 of 28 steps that were searched afresh in both codes had the same sort of outcome, though in one a search found only a part of the path. Their r²SCAN+rVV10 barriers and other energies differed by a mean 0.018 eV (under 2%), and by at most 0.05 eV but for two reaction energies (0.13 and 0.28 eV), whose searches probably found different products. The other 2 weren't compared. RPBE has no dispersion term, so can put a state that dispersion binds, as it does a large adsorbed molecule, far too high. The methods' agreement is therefore also counted without it. A value “on a cluster” is a hybrid's on the slab, corrected to the named method on a cluster that is cut from it, and so isn't independent of that hybrid's."], "agreement": {"margin": 0.03, "all methods but RPBE and ωB97M-V on a cluster": {"on_each_pair's_order": {"agree": 0, "disagree": 0, "too_close_to_tell": 1}}, "all methods": {"on_each_pair's_order": {"agree": 0, "disagree": 0, "too_close_to_tell": 1}}, "HSE06-D3(BJ) against r²SCAN+rVV10": {"on_each_pair's_order": {"agree": 0, "disagree": 0, "too_close_to_tell": 1}, "mean_difference": 0.105, "mean_absolute_difference_as_percent_of_the_mean_size": 7.7}, "rev-vdW-DF2 against r²SCAN+rVV10": {"on_each_pair's_order": {"agree": 0, "disagree": 0, "too_close_to_tell": 1}, "mean_difference": 0.075, "mean_absolute_difference_as_percent_of_the_mean_size": 5.5}, "RPBE against r²SCAN+rVV10": {"on_each_pair's_order": {"agree": 0, "disagree": 0, "too_close_to_tell": 1}, "mean_difference": 0.75, "mean_absolute_difference_as_percent_of_the_mean_size": 55.4}, "ωB97M-V on a cluster against r²SCAN+rVV10": {"on_each_pair's_order": {"agree": 0, "disagree": 0, "too_close_to_tell": 1}, "mean_difference": 0.14, "mean_absolute_difference_as_percent_of_the_mean_size": 10.3}}}, {"quantity": "the reaction energy, in eV", "methods_and_checks": ["Plane-wave PAW DFT on slabs in VASP 6.6.1, with no zero-point terms. A learned potential proposed the structures, r²SCAN+rVV10 converged them, and any other method is a single point on those. Where 17 saddles from the same search were set against experiments, mostly for small molecules on silicon and metals, r²SCAN+rVV10's energy from the gas was off by 0.38 eV on average (70% of their mean size), and too low in 16. Against seven measured activation energies of eliminations from silanes, halodisilanes and germanes in the gas, r²SCAN+rVV10 with zero-point terms was off by 0.18 eV on average (8%), and missed our mark on the changes between like reactions (0.28 eV off, or about 100% of their mean size). On those molecules ωB97M-V (7%) and CCSD(T) (5%) met our marks. The highest step of one atom's removal didn't predict the measured activation energies of eight whole etches of Si and SiO₂, and missed our mark. Three of those, all by halogens or their atoms, had a stage for which no path to a stable product was found, and the other five were off by 0.8 eV on average (about 80%). These checks, and any counts of repeated searches, are from calculations in our DFT code, another code. The quickest 26 of 28 steps that were searched afresh in both codes had the same sort of outcome, though in one a search found only a part of the path. Their r²SCAN+rVV10 barriers and other energies differed by a mean 0.018 eV (under 2%), and by at most 0.05 eV but for two reaction energies (0.13 and 0.28 eV), whose searches probably found different products. The other 2 weren't compared. RPBE has no dispersion term, so can put a state that dispersion binds, as it does a large adsorbed molecule, far too high. The methods' agreement is therefore also counted without it. A value “on a cluster” is a hybrid's on the slab, corrected to the named method on a cluster that is cut from it, and so isn't independent of that hybrid's."], "agreement": {"margin": 0.03, "all methods but RPBE and ωB97M-V on a cluster": {"on_each_pair's_order": {"agree": 1, "disagree": 0}}, "all methods": {"on_each_pair's_order": {"agree": 1, "disagree": 0}}, "HSE06-D3(BJ) against r²SCAN+rVV10": {"on_each_pair's_order": {"agree": 1, "disagree": 0}, "mean_difference": 0.21, "mean_absolute_difference_as_percent_of_the_mean_size": 24.0}, "rev-vdW-DF2 against r²SCAN+rVV10": {"on_each_pair's_order": {"agree": 1, "disagree": 0}, "mean_difference": 0.13, "mean_absolute_difference_as_percent_of_the_mean_size": 14.9}, "RPBE against r²SCAN+rVV10": {"on_each_pair's_order": {"agree": 1, "disagree": 0}, "mean_difference": 0.57, "mean_absolute_difference_as_percent_of_the_mean_size": 65.1}}}]}